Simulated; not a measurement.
{"material": "amorphous As₃₁Si₁₁Se₃₁S₂₇", "nominal_atomic_percent": {"As": 31.0, "S": 27.0, "Se": 31.0, "Si": 11.0}, "how_its_cells_were_made": "A learned potential (a NEP) cooled 6 melts of about 100 atoms (starting temperature 1200 K) at 0.7 K/ps, under 0.3 GPa, and another, PET-MAD, annealed them. VASP, in r²SCAN+rVV10 without spin, then relaxed each glass's atoms and volume at 0 K. The melts were cooled under a load, which was chosen to bring six trial glasses near their measured densities. So fast a quench leaves more disorder than a real glass has, and the composition may really crystallise or unmix.", "cell": "Number 4 of 6. One cell's values scatter about the glass's.", "atoms_in_the_cell": {"As": 32, "S": 28, "Se": 32, "Si": 11}, "structure": {"method": "A learned potential's quench, last relaxed in r²SCAN+rVV10 by our DFT code.", "cubic_cell_side_angstrom": 14.227, "positions_angstrom": {"As": [[12.84, 13.37, 10.26], [12.59, 3.74, 1.96], [9.75, 9.46, 3.09], [10.13, 11.55, 0.18], [4.72, 2.88, 11.61], [13.17, 6.98, 13.19], [12.06, 0.02, 0.24], [1.15, 6.43, 9.17], [13.59, 7.34, 5.95], [4.15, 9.82, 10.83], [2.92, 0.85, 13.77], [8.78, 3.12, 13.39], [8.97, 2.67, 6.02], [8.92, 8.01, 4.96], [11.34, 6.71, 6.86], [5.59, 13.27, 3.55], [2.77, 2.1, 1.65], [5.51, 11.25, 6.14], [10.65, 4.86, 13.75], [2.46, 5.71, 0.64], [7.07, 2.45, 2.56], [4.39, 8.45, 1.18], [4.56, 12.15, 12.94], [10.34, 8.96, 6.78], [9.63, 8.23, 10.38], [8.77, 6.5, 13.48], [12.25, 5.26, 10.06], [4.01, 1.76, 5.14], [3.17, 12.27, 5.76], [2.99, 10.61, 1.62], [8.43, 4.09, 3.95], [13.22, 10.63, 12.84]], "S": [[2.62, 11.29, 13.72], [10.3, 6.21, 4.88], [6.76, 0.37, 8.06], [6.76, 2.89, 10.62], [6.28, 12.22, 1.67], [13.79, 9.08, 7.48], [2.43, 3.4, 4.75], [2.1, 11.46, 7.6], [10.81, 14.0, 5.54], [10.87, 5.22, 1.76], [1.7, 2.51, 12.76], [13.81, 4.95, 8.43], [13.64, 4.49, 3.87], [8.7, 11.25, 4.1], [1.94, 9.11, 4.93], [0.53, 0.39, 10.34], [3.7, 12.07, 10.85], [5.79, 6.2, 8.27], [2.4, 6.29, 7.2], [7.86, 9.07, 1.75], [11.15, 3.24, 6.32], [13.96, 1.45, 5.77], [12.93, 13.15, 7.99], [4.13, 0.97, 10.47], [9.42, 12.19, 8.15], [8.32, 4.1, 7.64], [10.75, 13.2, 12.95], [14.01, 11.53, 4.88]], "Se": [[11.06, 9.58, 13.28], [8.59, 8.1, 8.2], [2.87, 5.11, 10.32], [8.66, 6.15, 11.08], [7.13, 4.78, 14.01], [6.34, 5.06, 4.73], [12.25, 2.05, 12.44], [7.28, 0.61, 4.07], [12.74, 8.32, 3.91], [0.06, 6.24, 0.95], [10.19, 1.13, 9.03], [14.0, 5.25, 11.74], [4.65, 3.2, 7.53], [3.28, 0.22, 6.83], [3.44, 0.15, 3.08], [5.1, 9.27, 7.42], [7.54, 13.61, 11.17], [0.4, 8.72, 12.41], [11.75, 12.21, 1.77], [5.17, 1.82, 13.75], [3.51, 7.38, 13.46], [0.57, 1.39, 2.31], [11.98, 7.68, 9.99], [13.51, 11.06, 10.49], [3.25, 6.83, 2.6], [11.32, 1.81, 3.03], [8.62, 1.53, 0.93], [5.71, 9.96, 12.71], [5.32, 9.8, 4.2], [0.11, 13.63, 13.74], [0.72, 9.82, 1.55], [6.1, 9.79, 9.47]], "Si": [[3.87, 5.26, 8.3], [11.9, 1.6, 5.2], [6.4, 4.62, 6.96], [0.51, 2.68, 4.22], [7.04, 10.61, 2.93], [6.21, 0.9, 10.06], [0.84, 10.33, 6.33], [0.28, 9.77, 3.74], [0.04, 1.17, 12.27], [10.92, 13.68, 7.65], [8.49, 13.85, 9.11]]}}, "density": {"method": "The volume that VASP's r²SCAN+rVV10 gave after the learned potential's quench.", "known_error": "It was about 4% under the measured density in 32 chalcogenide glasses and films.", "g_per_cm3": 3.54}, "thermal_conductivity": {"method": "Calculated by the harmonic theory of Allen and Feldman, in r²SCAN+rVV10 without spin, by our plane-wave PAW DFT code. That relaxed the cell's atoms again at its volume, to 0.003 eV/Å, and found its force constants by perturbation theory, at 300 eV and Γ. They were interpolated to 4×4×4 wavevectors, with the long-ranged forces of the Born charges. A mode's diffusivity sums its couplings to the others by the heat flux, and we gave that sum's delta function a Gaussian's standard deviation of 0.52 meV, which is four spacings of the lower half of the modes. The modes have Bose–Einstein statistics, and the structure is frozen at every temperature. Anharmonicity, the long free paths of sound waves, any electrons' heat and a film's interfaces are left out.", "known_error": "It usually reads low, and it failed its check on changes. For about 35 chalcogenide glasses and films at room temperature, it gave a median of about 0.75 of the measured value, and 0.6 to 1.15 for eight in ten. Most bulk selenides read about 0.7, as did Ge₂Sb₂Te₅, the best-measured film, while one laboratory's films and two Te-rich glasses mostly read high. It followed the changes among bulk Ge–Ga–Se glasses, but among like tellurides it did worse than assuming none. Other temperatures are unchecked, and many such glasses soften or crystallise below 600 K.", "at_300_k_w_per_m_k": 0.146, "along_x_y_and_z_at_300_k_w_per_m_k": [0.168, 0.111, 0.16], "by_temperature_w_per_m_k": {"100 K": 0.13, "150 K": 0.139, "200 K": 0.143, "250 K": 0.145, "300 K": 0.146, "400 K": 0.148, "500 K": 0.149, "600 K": 0.149}}, "dielectric_response": {"method": "Perturbation theory in r²SCAN+rVV10 by our DFT code, on one shifted k-point, with the ions' part from the harmonic modes at Γ. One soft mode can dominate that part in a cell.", "known_error": "These weren't checked against measurements, and defect levels in a quenched cell's gap can inflate them. In 99 chalcogenide cells the electronic constant was a median 6% above that of a method in VASP, and the static one 9%.", "electronic_dielectric_constant": 6.49, "static_dielectric_constant": 9.7, "mean_born_charges_e": {"As": 1.48, "S": -1.38, "Se": -1.12, "Si": 2.49}}, "run_times": ["r²SCAN+rVV10 relaxation, perturbation theory with a field and Allen–Feldman sums in our DFT code (103 atoms): 1,018 s on 16 vCPUs (AMD EPYC)."]}